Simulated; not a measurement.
{"formula": "HfTa2Rh5", "space_group": "Pbam", "property": "optical response and colour of a metal", "method": {"name": "r²SCAN", "program": "dft", "known_error": "In our tests on 21 metals, its reflectance near 633 nm missed the measured one by 4 percentage points in the median, but by 19 to 28 in copper, TiN and AuAl₂, and in an earlier test by 38 in VN."}, "notes": ["The spectrum is that of independent particles, without local fields or spin–orbit coupling. The free electrons' damping isn't calculated, but taken as 0.1 eV. The transitions between bands are smeared by 0.1 eV, and their lifetimes, which would smooth peaks and dips, are left out.", "A reflectance is a flat surface's at normal incidence, and the colour is that of its mirror reflection in daylight. They and ε are means over polarisations. The film is free-standing and has that mean ε, and the sunlight is AM1.5G. The sphere is far smaller than the wavelength, and a value for a range is a mean over photon energy. The dip is the lowest clear local minimum from 390 to 750 nm, and its place is only rough.", "The lowest plasmon is taken as the first energy at which ε₁ rises through zero with an ε₂ under 2, or under 5 if that zero is sharp. The strongest peak of energy loss can lie far higher. Over 8 eV ε₁ often grazes zero, so the plasmon can be many eV wide, and another zero could have counted. Its energy hasn't been tested against measurement."], "values": {"unscreened_plasma_energy_of_free_electrons_eV": 2.61, "least_unscreened_plasma_energy_over_polarisations_eV": 2.23, "polarisation_of_plasmon_and_onset": "along c", "lowest_plasmon_eV": 22.41, "interband_onset_eV": null, "reflectance_percent": {"450 nm": 55, "550 nm": 54, "633 nm": 56, "650 nm": 56}, "permittivity_at_633_nm": {"ε1": 7.4, "ε2": 29}, "dip_in_reflectance": {"wavelength_nm": 490, "reflectance_percent": 52}, "interband_ε2": {"0.5 eV": 68, "0.75 eV": 46, "1 eV": 34, "1.25 eV": 35, "1.5 eV": 32, "2 eV": 28, "3 eV": 26, "5 eV": 14}, "colour_CIELAB": {"L*": 79, "a*": 2, "b*": 0, "C*": 2}, "sunlight_absorbed_by_an_opaque_piece_percent": 43, "daylight_through_a_10_nm_film_percent": 17, "width_of_hyperbolic_range_eV": 0.0, "absorption_of_a_small_sphere_in_water_um2_per_um3": {"400 to 700 nm": 8.6, "700 to 1350 nm": 3.5}, "mean_interband_ε2_from_800_to_2500_nm": 41}, "structure": {"cell": {"a": 5.538, "b": 11.03, "c": 4.077}, "sites": [["Hf", "2a", 0, 0, 0], ["Ta", "4h", 0.177, 0.3536, 0.5], ["Rh", "2c", 0, 0.5, 0], ["Rh", "4g", 0.0613, 0.7534, 0], ["Rh", "4h", 0.2082, 0.1154, 0.5]], "relaxed_in": "r²SCAN", "starting_structure": "a calculated one from the Alexandria database"}, "ground_state": {"method": "r²SCAN", "program": "dft", "energy_above_hull_meV_per_atom": 85, "magnetic_order": "none"}, "notes_on_the_results": {"notes": ["The free electrons' plasma energy is 2.61 eV (2.5 along a, 2.2 along b and 3.1 along c). The plasmon is given for light polarised along c, where the crystal conducts best. That polarisation's ε₁ first rises through zero at 0.88 eV, but with an ε₂ of 37 that is too damped to count as a plasmon. The lowest zero that is sharp, or has little loss, is the plasmon at 22.41 eV.", "For light polarised along c, the ε₂ of the transitions between bands is already over 1 at 0.3 eV, the lowest energy that is looked at, so no onset is given. A clear window, in which it stays under 1 just above the plasmon, is looked for only where the plasmon lies under 5 eV.", "At 633 nm, depending on the polarisation, it reflects 55% along a, 53% along b and 61% along c, a contrast of 8 points.", "The absorption of a small sphere of it in water has no strong, clear peak between 0.5 and 5 eV, but rises to 39 μm² per μm³ by 5 eV. The sphere's plasmon needs ε₁ near −3.5 and a small ε₂.", "From 2.91 eV to 3.76 eV, ε₁ is negative for one polarisation and positive for another, and that is the widest of several such stretches. But to count as hyperbolic it has to be larger in size than ε₂ in both, and no such range is 0.05 eV wide. Within that stretch it comes nearest at 3.32 eV, where ε is 2.2 + 24i along a, 4.0 + 21i along b and −5.3 + 22i along c."]}, "run_times": {"this_property": ["r²SCAN single point with independent-particle optics (16 atoms, 240 k-points, 120-point k-mesh for the optics, 296 bands, k·p interpolation between the k-points): 5.4 min on 4 vCPUs (Intel Xeon)."]}}